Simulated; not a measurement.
{"formula": "LaCeGe4", "space_group": "I-4m2", "property": "Bader charges", "method": {"name": "r²SCAN, with Bader's analysis of the density", "program": "our DFT code", "known_error": "In our tests on over 100 crystals, our DFT code's and VASP's mean charges of an element differed by 0.01 e in the median, and by about 0.3 e at most, in perchlorates, where our DFT code's match a calculation with all the electrons."}, "notes": ["A Bader charge is not an oxidation state: in a salt it's usually smaller, and in an alloy it also counts how the atoms share the space.", "Our own script averages the atoms' charges, and gives any maximum of the density on a bond between two like atoms of a non-metal or metalloid to those atoms.", "Electrons between the atoms, as in an electride, count as an atom's unless the density has a maximum there.", "The remaining notes are on the crystal's structure and ground state.", "r²SCAN leaves the 4f electron of trivalent Ce at the Fermi level, which can make an insulator a metal. A partly filled 4f shell has several states in r²SCAN, and a calculation can end in one that is up to 0.1 eV per atom above the lowest.", "r²SCAN can give a metal moments that are too large, or that the real one lacks, and can choose the wrong order."], "caution": "The crystal's structure or ground state is in some doubt; see the notes after the results.", "values": {"mean_charges_e": {"La": 1.48, "Ce": 1.46, "Ge": -0.73}, "mean_basin_volumes_Å3": {"La": 23.4, "Ce": 22.7, "Ge": 24.0}}, "structure": {"cell": {"a": 4.268, "c": 15.581}, "sites": [["La", "2a", 0, 0, 0], ["Ce", "2c", 0, 0.5, 0.25], ["Ge", "4e", 0, 0, 0.4165], ["Ge", "4f", 0, 0.5, 0.6696]], "relaxed_in": "r²SCAN", "starting_structure": "a calculated one from the Open Quantum Materials Database"}, "ground_state": {"method": "r²SCAN", "program": "our DFT code", "energy_above_hull_meV_per_atom": 26, "magnetic_order": "antiferromagnetic", "kind_of_order_is_decided_in_this_method": false}, "notes_on_the_results": {"notes": ["The remaining notes are on the crystal's structure and ground state.", "The magnetic order is undecided, since the lowest states are too close to rank with confidence."]}, "run_times": {"this_property": ["Our DFT code, r²SCAN single point with Bader charges (12 atoms, 320 k-points, spin-polarised): 4.3 min on 16 vCPUs (Intel Xeon)."]}}